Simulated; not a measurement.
{"formula": "CaGe", "space_group": "Cmcm", "property": "electric field gradients and quadrupole couplings", "method": {"name": "r²SCAN", "program": "dft", "known_error": "In our tests on 74 crystals, 83 quadrupole couplings of various elements lay typically 10% from the measured ones, and within 25% four times in five, though small ones can be far off."}, "notes": ["The gradients are for atoms at rest. Vzz is the tensor's principal value of largest size. A coupling is the size of eQVzz/h, for the isotope's tabulated quadrupole moment Q (Stone, IAEA, INDC(NDS)-0833, 2021)."], "caution": "Some of these results are doubtful; see the notes after them.", "values": {"sites": {"Ca": {"Vzz_1e21_V_per_m2": -0.89, "asymmetry": 0.04, "Vzz_axis": "along c", "isotope": "43Ca", "quadrupole_coupling_size_MHz": 0.875, "highest_NQR_line_MHz": 0.187}, "Ge": {"Vzz_1e21_V_per_m2": -11.6, "asymmetry": 0.6, "isotope": "73Ge", "quadrupole_coupling_size_MHz": 55.1, "highest_NQR_line_MHz": 8.9}}}, "structure": {"cell": {"a": 4.559, "b": 10.781, "c": 4.006}, "sites": [["Ca", "4c", 0, 0.1362, 0.25], ["Ge", "4c", 0, 0.4243, 0.25]], "relaxed_in": "r²SCAN", "starting_structure": "a calculated one from the Materials Project"}, "ground_state": {"method": "r²SCAN", "program": "dft", "energy_above_hull_meV_per_atom": 0, "magnetic_order": "none"}, "notes_on_the_results": {"notes": ["At Ge, a coarser mesh of k-points may change the gradient by up to a quarter, or by 0.04 × 10²¹ V/m² where it is small."]}, "run_times": {"this_property": ["r²SCAN single point with electric field gradients, 2 runs (4 atoms): 10 s (10,164 k-points) and 14 s (3,840 k-points) on 16 vCPUs."]}}